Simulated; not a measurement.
{"formula": "La2Pt4AuSb3", "space_group": "P-4m2", "property": "relaxed structure and formation energy", "method": {"name": "r²SCAN", "program": "our DFT code", "known_error": "On compounds other than oxides and halides in our tests, it missed measured formation enthalpies by 0.06 eV per atom and volumes by 1.6% on average. Its competing phases and elements may have used any of our builds. Put on one zero, their energies agreed within 0.13 meV per atom in nine of ten, but about one magnetic run in fifty ended in another state."}, "notes": ["A learned potential took the relaxation's first steps, and DFT finished it. No distortion of lower symmetry was looked for, except any that an order of spins or orbitals brings, so the crystal may be unstable against one.", "The values with spin–orbit coupling rest on a further run, with no atom moved. All the others leave it out. In our tests on six compounds, our DFT code and VASP differed by 0.01 eV per atom on average in the coupling's effect on the formation energy.", "The hull is built from a list of measured and predicted phases of these elements, in the same method. Most of those were relaxed by a learned potential and then loosely by DFT, which in a few left the potential's cell as it was.", "In our tests the cohesive energies of 22 transition metals missed by 0.4 eV per atom on average, and a compound carries its elements' errors in proportion.", "The states at the Fermi level are averaged over about 0.1 eV.", "A label such as Pt1 counts that element's sites, in the structure's order.", "The formation energy is relative to double hcp La, fcc Pt, fcc Au and rhombohedral Sb.", "Our list of phases has no other structure of this formula, so none was compared."], "structure": {"cell": {"a": 4.64, "c": 10.428}, "sites": [["La", "2g", 0, 0.5, 0.247], ["Pt", "1a", 0, 0, 0], ["Pt", "1b", 0.5, 0.5, 0], ["Pt", "2g", 0, 0.5, 0.6269], ["Au", "1c", 0.5, 0.5, 0.5], ["Sb", "1d", 0, 0, 0.5], ["Sb", "2g", 0, 0.5, 0.8723]], "relaxed_in": "r²SCAN", "before_relaxation": {"source": "a calculated one from the Alexandria database", "space_group": "P-4m2", "cell": {"a": 4.646, "c": 10.563}, "sites": [["La", "2g", 0, 0.5, 0.2464], ["Pt", "1a", 0, 0, 0], ["Pt", "1b", 0.5, 0.5, 0], ["Pt", "2g", 0, 0.5, 0.629], ["Au", "1c", 0.5, 0.5, 0.5], ["Sb", "1d", 0, 0, 0.5], ["Sb", "2g", 0, 0.5, 0.8717]]}}, "values": {"formation_energy_eV_per_atom": -0.927, "energy_above_hull_meV_per_atom": 29, "cohesive_energy_eV_per_atom": 5.09, "band_gap_eV": 0.0, "states_at_fermi_level_per_eV_per_atom": 0.39, "unenhanced_sommerfeld_coefficient_mJ_per_K2_per_mol_of_atoms": 0.92, "density_g_per_cm3": 11.98, "volume_Å3_per_atom": 22.45, "magnetic_order": "none", "formation_energy_with_spin_orbit_eV_per_atom": -0.9, "band_gap_with_spin_orbit_eV": 0.0, "states_at_fermi_level_with_spin_orbit_per_eV_per_atom": 0.38, "dimensions_of_bonding": 3, "is_polar": false, "nearest_neighbours_Å": {"Pt–Sb": 2.56, "Pt–Au": 2.67, "La–Pt": 3.47}, "neighbours": {"La": "8 Pt (4 at 3.47 and 4 at 3.53 Å), 6 Sb at 3.51 Å and 2 Au at 3.51 Å [1 more Sb at 3.91 Å]", "Pt1 and Pt2": "4 Sb at 2.67 Å, 4 Pt at 3.28 Å and 4 La at 3.47 Å", "Pt3": "3 Sb (1 at 2.56 and 2 at 2.67 Å), 2 Au at 2.67 Å and 4 La at 3.53 Å", "Au": "4 Pt at 2.67 Å, 4 Sb at 3.28 Å and 4 La at 3.51 Å", "Sb1": "4 Pt at 2.67 Å, 4 Au at 3.28 Å and 4 La at 3.51 Å", "Sb2": "5 Pt (1 at 2.56 and 4 at 2.67 Å) and 4 La at 3.51 Å [1 more La at 3.91 Å]"}, "lowest_mixture_of_other_formulas": [{"formula": "LaPtSb", "space_group": "P6_3mc", "share_of_atoms": 0.433, "formation_energy_eV_per_atom": -1.339, "structure_is_by_analogy": true}, {"formula": "PtSb2", "space_group": "Pa-3", "share_of_atoms": 0.233, "formation_energy_eV_per_atom": -0.53, "structure_is_from": "the Materials Project"}, {"formula": "LaPt2Au3", "space_group": "Imm2", "share_of_atoms": 0.2, "formation_energy_eV_per_atom": -0.707, "structure_is_by_analogy": true}, {"formula": "LaPt5", "space_group": "P6/mmm", "share_of_atoms": 0.133, "formation_energy_eV_per_atom": -0.83, "structure_is_from": "the Materials Project"}], "energy_above_that_mixture_meV_per_atom": 29}, "notes_on_the_results": {"notes": ["No lower state came from starting with parallel or opposed spins."]}, "run_times": {"relaxation_and_ground_state": ["The learned potential PET-MAD, first guess at the structure, which DFT may not use (10 atoms): 12 s on 4 vCPUs (AMD EPYC).", "Our DFT code, r²SCAN single point, 11 runs: from 13 s (10 atoms, 144 k-points, light settings) to 54 s (20 atoms, 72 k-points, spin-polarised, light settings) on 4 vCPUs (AMD EPYC), summing to 4.8 min.", "Our DFT code, r²SCAN single point (20 atoms, 72 k-points, spin-polarised, light settings): 26 s on 16 vCPUs (AMD EPYC).", "Our DFT code, r²SCAN relaxation (10 atoms, 192 k-points, 6 steps): 16 s on 16 vCPUs (AMD EPYC).", "Our DFT code, r²SCAN single point with band energies (10 atoms, 196 k-points, bands at 121 k-points): 15 s on 16 vCPUs (AMD EPYC).", "Our DFT code, r²SCAN single point with density of states (10 atoms, 147 k-points, 1,176-point k-mesh for the density of states): 15 s on 16 vCPUs (AMD EPYC).", "Our DFT code, r²SCAN+SOC single point with density of states (10 atoms, 147 k-points, 1,176-point k-mesh for the density of states): 47 s on 16 vCPUs (AMD EPYC).", "Together these used 52 vCPU-minutes."]}}